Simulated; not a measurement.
{"formula": "Sc2Mn3Ni", "space_group": "C2/m", "property": "Bader charges", "method": {"name": "r²SCAN, with Bader's analysis of the density", "program": "our DFT code", "known_error": "In our tests on over 100 crystals, our DFT code's and VASP's mean charges of an element differed by 0.01 e in the median, and by about 0.3 e at most, in perchlorates, where our DFT code's match a calculation with all the electrons."}, "notes": ["A Bader charge is not an oxidation state: in a salt it's usually smaller, and in an alloy it also counts how the atoms share the space.", "Our own script averages the atoms' charges, and gives any maximum of the density on a bond between two like atoms of a non-metal or metalloid to those atoms.", "Electrons between the atoms, as in an electride, count as an atom's unless the density has a maximum there.", "The remaining notes are on the crystal's structure and ground state.", "A non-collinear magnetic order, of which none was calculated, may be lower.", "r²SCAN can give a metal moments that are too large, or that the real one lacks, and can choose the wrong order.", "r²SCAN's large moments on Mn made several metals' volumes over 5% too large in our tests."], "caution": "The crystal's structure or ground state is in some doubt; see the notes after the results.", "structure": {"cell": {"a": 8.989, "b": 5.065, "c": 5.122, "beta": 124.77}, "sites": [["Sc", "4i", 0.375, 0, 0.6223], ["Mn", "2a", 0, 0, 0], ["Mn", "4e", 0.25, 0.25, 0], ["Ni", "2c", 0, 0, 0.5]], "relaxed_in": "r²SCAN", "starting_structure": "a calculated one from the Alexandria database"}, "values": {"mean_charges_e": {"Sc": 1.44, "Mn": -0.52, "Ni": -1.33}, "mean_basin_volumes_Å3": {"Sc": 11.9, "Mn": 17.6, "Ni": 19.2}}, "ground_state": {"method": "r²SCAN", "program": "our DFT code", "energy_above_hull_meV_per_atom": 20, "magnetic_order": "antiferromagnetic"}, "notes_on_the_results": {"notes": ["The remaining notes are on the crystal's structure and ground state.", "In its magnetic order, a distortion shifts atoms by up to 0.08 Å, which is averaged out in the structure that is given."]}, "run_times": {"this_property": ["Our DFT code, r²SCAN single point with Bader charges (12 atoms, 480 k-points, spin-polarised): 61 s on 16 vCPUs (AMD EPYC)."]}}